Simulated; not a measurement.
{"formula": "HgPuSnCl6", "space_group": "P312", "property": "effective masses", "method": {"name": "r²SCAN+rVV10 without spin–orbit coupling or phonons, as the bare bands' conductivity masses, averaged over each edge's carriers at 300 K", "program": "The DFT code and BoltzTraP2 26.3.1", "known_error": "We have no test on magnets or on f bands, whose masses depend strongly on the functional."}, "notes": ["A carrier's mass is the harmonic mean over directions.", "The distance to the next band is the least at one k-point, among the states within 0.1 eV of the edge.", "The masses are averaged over magnetic domains.", "The moments are held in their order, which a real crystal may have lost at 300 K. Another order, even of nearly the same energy, can halve or double a heavy mass.", "In reality an actinide's 5f bands are much changed by spin–orbit coupling and by correlation, which are left out, so the figures for any edge that is made of them are only a rough guide.", "The remaining notes are on the crystal's structure and ground state.", "A partly filled 5f shell has several states in r²SCAN, and a calculation can end in one that is up to 0.1 eV per atom above the lowest, with another gap and another ranking of the magnetic orders.", "r²SCAN puts the filled 5f levels of plutonium too high and the empty ones too low, so the real gap may be much wider than r²SCAN's, as it was by 1.5 to 2 eV in our tests of three dioxides.", "The ground state leaves out spin–orbit coupling, which may narrow its gap.", "r²SCAN+rVV10 can choose the wrong magnetic order, or give one to a crystal that really has none."], "caution": "Some of these results are doubtful; see the notes after them.", "structure": {"cell": {"a": 7.24, "c": 6.038}, "sites": [["Hg", "1a", 0, 0, 0], ["Pu", "1d", "1/3", "2/3", 0.5], ["Sn", "1f", "2/3", "1/3", 0.5], ["Cl", "6l", 0.0105, 0.359, 0.2545]], "relaxed_in": "r²SCAN+rVV10", "starting_structure": "a calculated one from the Alexandria database"}, "values": {"electron_mass_mₑ": 3.0, "electron_masses_by_direction_mₑ": {"in the ab plane": 4.0, "along c": 2.0}, "electron_density_of_states_mass_mₑ": 3.3, "effective_density_of_conduction_states_at_300_K_per_cm3": 1.5e+20, "distance_to_the_next_conduction_band_of_its_spin_eV": 0.66, "hole_mass_mₑ": 2.3, "hole_masses_by_direction_mₑ": {"in the ab plane": 2.4, "along c": 2.1}, "hole_density_of_states_mass_mₑ": 2.5, "effective_density_of_valence_states_at_300_K_per_cm3": 9.8e+19, "distance_to_the_next_valence_band_of_its_spin_eV": 0.16}, "ground_state": {"method": "r²SCAN+rVV10", "program": "dft", "energy_above_hull_meV_per_atom": 185, "magnetic_order": "antiferromagnetic"}, "notes_on_the_results": {"notes": ["The gap of these bands, 0.14 eV, is well under HSE06's, 0.85, so their edges may be other states than the real ones, or have other shapes.", "The magnetic cell is twice as large as the crystal's primitive cell. That folds the bands, so the next band can be the same one, brought from another wavevector.", "The remaining notes are on the crystal's structure and ground state.", "The crystal's relaxation moved far from the starting structure.", "The crystal's strongest bonds, judged by their lengths, formed layers before its relaxation, and now form a three-dimensional network.", "The ground state's moments on plutonium are the spins alone, without the orbital moments that spin–orbit coupling brings. The real moments on plutonium, and their order, may be quite different, or they may vanish.", "In its magnetic order, a distortion strains the crystal by up to 0.6% and shifts atoms by up to 0.02 Å, which is averaged out in the structure that is given.", "A further run with spin–orbit coupling ended with markedly other moments than the ground state's, which may or may not be the coupling's doing."]}, "run_times": {"this_property": ["r²SCAN+rVV10 single point with band energies, 5 runs (18 atoms, 72 k-points, spin-polarised): from 3.3 min (bands at 38 k-points) to 9.4 min (bands at 320 k-points) on 16 vCPUs (Intel Xeon), summing to 36 min.", "BoltzTraP2, band interpolation and Boltzmann transport (18 atoms, 10 bands, 449 irreducible k-points): 6 s on 4 vCPUs (Intel Xeon).", "Together these used 9.5 vCPU-hours."]}}